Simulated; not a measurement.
{"formula": "Mg2In5Ga", "space_group": "Cmcm", "property": "electric field gradients and quadrupole couplings", "method": {"name": "r²SCAN", "program": "dft", "known_error": "In our tests on 74 crystals, 83 quadrupole couplings of various elements lay typically 10% from the measured ones, and within 25% four times in five, though small ones can be far off."}, "notes": ["The gradients are for atoms at rest. Vzz is the tensor's principal value of largest size. A coupling is the size of eQVzz/h, for the isotope's tabulated quadrupole moment Q (Stone, IAEA, INDC(NDS)-0833, 2021). A site's number counts its element's sites in the structure's order.", "Spin–orbit coupling is left out, which can move the gradients at and beside In. In our tests it moved some heavy elements' by next to nothing, and Bi's in Bi₂Se₃ by over half."], "caution": "Some of these results are doubtful; see the notes after them.", "structure": {"cell": {"a": 4.357, "b": 10.494, "c": 16.617}, "sites": [["Mg", "8f", 0, 0.2545, 0.1533], ["In", "4c", 0, 0.5573, 0.25], ["In", "8f", 0, 0.0311, 0.6019], ["In", "8f", 0, 0.3504, 0.5293], ["Ga", "4c", 0, 0.84, 0.25]], "relaxed_in": "r²SCAN", "starting_structure": "a calculated one from the Alexandria database"}, "values": {"sites": {"Mg": {"Vzz_1e21_V_per_m2": 0.61, "asymmetry": 0.58, "isotope": "25Mg", "quadrupole_coupling_size_MHz": 2.95, "highest_NQR_line_MHz": 0.837}, "In1": {"Vzz_1e21_V_per_m2": 5.68, "asymmetry": 0.35, "isotope": "115In", "quadrupole_coupling_size_MHz": 106, "highest_NQR_line_MHz": 17.5}, "In2": {"Vzz_1e21_V_per_m2": -5.99, "asymmetry": 0.35, "isotope": "115In", "quadrupole_coupling_size_MHz": 112, "highest_NQR_line_MHz": 18.5}, "In3": {"Vzz_1e21_V_per_m2": 3.39, "asymmetry": 0.42, "isotope": "115In", "quadrupole_coupling_size_MHz": 63.2, "highest_NQR_line_MHz": 10.4}, "Ga": {"Vzz_1e21_V_per_m2": 4.7, "asymmetry": 0.58, "Vzz_axis": "along b (towards a neighbouring In)", "isotope": "69Ga", "quadrupole_coupling_size_MHz": 19.4, "highest_NQR_line_MHz": 10.2}}}, "ground_state": {"method": "r²SCAN", "program": "dft", "energy_above_hull_meV_per_atom": 54, "magnetic_order": "none"}, "notes_on_the_results": {"notes": ["By Löwdin's projections, Ga's p orbital along the axis of Vzz holds 0.76 electrons, and the two across it 0.95 each on average. These counts move charge from anions to cations, so they compare only between sites with like neighbours, and to about 0.03 electron. In our tests an imbalance of under 0.2 electron followed the gradient poorly.", "At Mg, In1, In2 and In3, a coarser mesh of k-points may change the gradient by up to a quarter, or by 0.04 × 10²¹ V/m² where it is small."]}, "run_times": {"this_property": ["r²SCAN single point with electric field gradients, 2 runs (16 atoms): 16 s (288 k-points) and 42 s (576 k-points) on 16 vCPUs (Intel Xeon).", "r²SCAN single point (16 atoms, 288 k-points): 20 s on 16 vCPUs (AMD EPYC).", "Together these used 21 vCPU-minutes."]}}